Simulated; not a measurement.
{"formula": "Lu2Ru1.75Ti0.25O7", "space_group": "Fd-3m", "property": "random alloy", "of": {"alloy": "Lu2(Ru1-xTix)2O7", "x": 0.125}, "method": {"name": "r²SCAN on a special quasirandom cell of 88 atoms, at 0 K and without the entropy of mixing; the gap is HSE06's without spin–orbit coupling, from that cell's highest filled level to its lowest empty one", "program": "The DFT code, and icet 4.0 for the arrangement", "known_error": "In our one test on a magnet of a 4d or 5d metal HSE06's gap was about 2 eV wider than the measured one, and in 44 magnetic insulators of 3d metals it missed by 0.7 eV on average."}, "notes": ["The gap is that of one small arrangement, whose outermost levels may lie on a few atoms, so it can differ in a larger cell.", "In our tests two codes' mixing energies differed by up to 1.3 meV per atom, which here would be 0.07 eV in the interaction parameter.", "Without a U, r²SCAN's gap in a compound with moments on an open d shell can be several times too narrow, or missing.", "HSE06 can hold up the moments of an open d shell, and open a false gap in a compound that is really a metal, or make a real gap far too wide.", "r²SCAN can choose the wrong magnetic order for an end member, or give one to a crystal that really has none.", "Spin–orbit coupling is left out, though it is strong on Ru, and can change or remove the moments, and with them the order and any gap.", "The cell holds only 2 Ti atoms, so it is a rough stand-in for a random alloy.", "The distances are means over each shared site's 6 nearest atoms.", "The formation energy is relative to hcp Lu (ferromagnetic in r²SCAN, unlike the real metal; the moments lower that metal by about 25 meV per Lu atom), hcp Ru, ω-Ti (lower in r²SCAN than its usual form) and O₂ molecules."], "structure": {"origin_choice": 2, "cell": {"a": 10.045}, "sites": [["Lu", "16c", 0, 0, 0], [{"Ru": 0.875, "Ti": 0.125}, "16d", 0.5, 0.5, 0.5], ["O", "8a", 0.125, 0.125, 0.125], ["O", "48f", 0.4118, 0.125, 0.125]], "relaxed_in": "r²SCAN", "starting_structure": "one between the relaxed Lu2Ru2O7 and Lu2Ti2O7, both begun in the structure of Lu2Ru2O7, which is a calculated one from the Materials Project"}, "values": {"band_gap_eV": 1.65, "mixing_energy_meV_per_atom": 3.8, "interaction_parameter_eV_per_shared_site": 0.192, "formation_energy_eV_per_atom": -2.564, "net_spin_moment_μB_per_atom": 0.0, "mean_sizes_of_spin_moments_in_atomic_spheres_μB": {"Ru": 1.18}, "density_g_per_cm3": 8.53, "volume_Å3_per_atom": 11.52, "volume_above_vegards_law_percent": 0.0, "mean_nearest_neighbour_distances_Å": {"Ru–O": 1.99, "Ti–O": 1.96}}, "ground_state": {"method": "r²SCAN", "program": "dft", "energy_above_hull_meV_per_atom": 6}, "notes_on_the_results": {"notes": ["By a learned potential, Lu2Ti2O7 would distort in this structure and gain 4 meV per atom. Its energy and volume leave that out, while the alloy's cell was free to distort, so the mixing energy may be too low, and the departure from Vegard's law may be the distortion's.", "The cell's spins were started in the antiferromagnetic order that was found for Lu2Ru2O7. No other start was tried, so a lower state may exist, and a real alloy's spins may be disordered. The mixing energy is taken from each end member's own lowest state, which for Lu2Ti2O7 has no moments.", "The structure is the supercell's average, in Lu2Ru2O7's symmetry, and the atoms lie up to 0.11 Å from its sites. A learned potential took the relaxation's first steps, and DFT finished it."]}, "run_times": {"this_property": ["r²SCAN single point, 4 runs (22 atoms): from 10 s (5×5×5 k-mesh, light settings) to 20 s (128 k-points, spin-polarised, light settings) on 4 vCPUs (AMD EPYC), summing to 62 s.", "r²SCAN single point, 10 runs (spin-polarised): from 8 s (22 atoms, 5×5×5 k-mesh, light settings) to 67 s (44 atoms, 245 k-points) on 16 vCPUs (AMD EPYC), summing to 4.5 min.", "r²SCAN relaxation, 3 runs (spin-polarised): from 13 s (22 atoms, 6×6×6 k-mesh, 5 steps) to 1.7 min (44 atoms, 72 k-points, 6 steps) on 16 vCPUs (AMD EPYC), summing to 3.1 min.", "r²SCAN single point with band energies, 2 runs (44 atoms, 72 k-points, spin-polarised): 51 s (bands at 8 k-points) and 97 s (bands at 48 k-points) on 16 vCPUs (AMD EPYC).", "The learned potential PET-MAD, first guess at the structure, which DFT may not use (22 atoms): 10 s on 4 vCPUs (AMD EPYC).", "r²SCAN single point, 2 runs (22 atoms): 14 s (4×4×4 k-mesh, spin-polarised) and 14 s (6×6×6 k-mesh) on 4 vCPUs (AMD EPYC).", "r²SCAN single point (88 atoms, 45 k-points, spin-polarised): 6.4 min on 16 vCPUs (AMD EPYC).", "r²SCAN relaxation (22 atoms, 4×4×4 k-mesh, 5 steps): 14 s on 4 vCPUs (AMD EPYC).", "r²SCAN relaxation (88 atoms, 3×3×3 k-mesh, spin-polarised, 5 steps): 5.8 min on 16 vCPUs (AMD EPYC).", "r²SCAN single point with band energies, 2 runs (22 atoms, 4×4×4 k-mesh): 10 s (bands at 5 k-points) and 14 s (bands at 20 k-points) on 4 vCPUs (AMD EPYC).", "r²SCAN single point with band energies, 3 runs (88 atoms, 45 k-points, spin-polarised): from 11 min (bands at 29 k-points) to 12 min (bands at 63 k-points) on 16 vCPUs (AMD EPYC), summing to 34 min.", "The learned potential PET-OMat, relaxations of the shaken end members, with the choice of their supercell (88 atoms): 2.1 min on 4 vCPUs (AMD EPYC).", "icet and the learned potential PET-OMat, search for a special quasirandom structure, and its relaxation to start DFT from (88 atoms): 52 s on 4 vCPUs (AMD EPYC).", "HSE06 single point with band energies (88 atoms, 8 k-points, bands at 1 k-point, spin-polarised): 12 min on 32 vCPUs (AMD EPYC).", "Together these used 22 vCPU-hours.", "Its runs, timed or not, include those on its pure end members."]}}